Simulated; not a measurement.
{"formula": "MnRhGe", "space_group": "P-62m", "property": "phonon-limited electrical resistivity", "method": {"name": "An attempt at harmonic phonons and their coupling to each spin's electrons by linear response in PBEsol, without spin–orbit coupling", "program": "dft", "known_error": "It leaves out magnons and disorder of the spins, and in our tests it gave 0.24 to 0.79 times the measured resistivities of seven magnets that are ordered at 300 K, and Fe's current a polarisation of 21%, against 77% measured in a film (arXiv:2412.20531)."}, "notes": ["It's in PBEsol since we don't run r²SCAN's linear response on magnets.", "The remaining notes are on the crystal's structure and ground state.", "r²SCAN can give a metal moments that are too large, or that the real one lacks, and can choose the wrong order.", "r²SCAN's large moments on Mn made several metals' volumes over 5% too large in our tests."], "structure": {"cell": {"a": 6.509, "c": 3.624}, "sites": [["Mn", "3f", 0.4081, 0, 0], ["Rh", "3g", 0.7433, 0, 0.5], ["Ge", "1a", 0, 0, 0], ["Ge", "2d", "1/3", "2/3", 0.5]], "relaxed_in": "r²SCAN", "starting_structure": "a calculated one from the Materials Project"}, "values": {"resistivity_300K_microohm_cm": null}, "ground_state": {"method": "r²SCAN", "program": "dft", "energy_above_hull_meV_per_atom": 0, "magnetic_order": "ferromagnetic"}, "notes_on_the_results": {"notes": ["No value is given. In PBEsol it has an imaginary harmonic phonon, of 8.2i meV at q = (0, 0, 0.5) in the reciprocal axes of the cell that is given. In this magnetic order the crystal may distort, or be held by its atoms' own motion, or the functional may be wrong. Over the two modes of that frequency, Rh has 64% of the atoms' mean square displacement and Ge 33%. That displacement is 64% along c and 36% in the plane of a and b. Of the mean square motion between Rh and its nearest neighbours (Ge), nearly all is across the bonds. The run stops at the first phonon past about 2.5i meV, so any that it hadn't reached may be more strongly imaginary. For the linear response, the crystal was first relaxed again in PBEsol, where its volume is 3.5% smaller. The moments within its atoms' spheres are 9% below the ground state's, and its net moment is 3.85 μB per formula unit, against the ground state's 4.05."]}, "run_times": {"this_property": ["PBEsol single point, 2 runs (9 atoms, spin-polarised): 10 s (112 k-points) and 26 s (896 k-points) on 4 vCPUs (AMD EPYC).", "PBEsol relaxation (9 atoms, 360 k-points, spin-polarised, 5 steps): 27 s on 4 vCPUs (AMD EPYC).", "PBEsol DFPT electron–phonon coupling with its ground state and Boltzmann resistivity, stopped early after an imaginary phonon (9 atoms, 432 k-points, 16-point q-mesh, spin-polarised): 29 min on 60 vCPUs (Intel Xeon).", "Together these used 29 vCPU-hours."]}}